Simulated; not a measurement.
{"material": "amorphous Ge₃₇As₃₀S₃₃", "nominal_atomic_percent": {"As": 30.0, "Ge": 37.0, "S": 33.0}, "how_its_cells_were_made": "A learned potential (a NEP) cooled 6 melts of about 100 atoms (starting temperature 1200 K) at 0.7 K/ps, under 0.3 GPa, and another, PET-MAD, annealed them. VASP, in r²SCAN+rVV10 without spin, then relaxed each glass's atoms and volume at 0 K. The melts were cooled under a load, which was chosen to bring six trial glasses near their measured densities. So fast a quench leaves more disorder than a real glass has, and the composition may really crystallise or unmix.", "cells": 6, "density": {"method": "The volume that VASP's r²SCAN+rVV10 gave after the learned potential's quench.", "known_error": "It was about 4% under the measured density in 32 chalcogenide glasses and films.", "g_per_cm3": 4.12}, "thermal_conductivity": {"method": "Calculated by the harmonic theory of Allen and Feldman, in r²SCAN+rVV10 without spin, by our plane-wave PAW DFT code. That relaxed each cell's atoms again at its volume, to 0.003 eV/Å, and found its force constants by perturbation theory, at 300 eV and Γ. They were interpolated to 4×4×4 wavevectors, with the long-ranged forces of the Born charges. Those forces are left out in cells 1 and 4, and the levels there are smeared by 0.05 eV. A mode's diffusivity sums its couplings to the others by the heat flux, and we gave that sum's delta function a Gaussian's standard deviation of 0.55 to 0.57 meV, which is four spacings of the lower half of the modes. The modes have Bose–Einstein statistics, and the structure is frozen at every temperature. Anharmonicity, the long free paths of sound waves, any electrons' heat and a film's interfaces are left out.", "known_error": "It usually reads low, and it failed its check on changes. For about 35 chalcogenide glasses and films at room temperature, it gave a median of about 0.75 of the measured value, and 0.6 to 1.15 for eight in ten. Most bulk selenides read about 0.7, as did Ge₂Sb₂Te₅, the best-measured film, while one laboratory's films and two Te-rich glasses mostly read high. It followed the changes among bulk Ge–Ga–Se glasses, but among like tellurides it did worse than assuming none. Other temperatures are unchecked, and many such glasses soften or crystallise below 600 K.", "numerical_tests": "In tests on about ten chalcogenide cells, another k-point moved the value at 300 K by up to 4%, and the recommended 500 eV by about 1% at most. Leaving out the Born charges' forces lowered it by 2 to 6%. VASP's force constants, with our own sum, gave 7% more in one cell. Twice the atoms moved GeSe₂'s by −1 ± 3%.", "at_300_k_w_per_m_k": 0.23, "its_standard_error_over_the_cells": 0.005, "by_cell_at_300_k_w_per_m_k": {"1": 0.227, "2": 0.241, "3": 0.216, "4": 0.217, "5": 0.243, "6": 0.235}, "thermal_diffusivity_at_300_k_mm2_per_s": 0.145, "by_temperature_w_per_m_k": {"100 K": 0.195, "150 K": 0.214, "200 K": 0.223, "250 K": 0.227, "300 K": 0.23, "400 K": 0.233, "500 K": 0.234, "600 K": 0.235}, "notes_on_the_results": {"cautions": ["Cell 4: Its response to a field was very uneven, or off by over 10% by the program's estimate, so it was run again without the field."]}}, "minimum_thermal_conductivity": {"method": "Cahill and Pohl's formula, for comparison, with the speeds of sound from Voigt's averages of VASP's r²SCAN+rVV10 elastic constants. For those a learned potential proposed how the ions follow a strain.", "known_error": "It reads high. For about 35 chalcogenides, the value at 300 K was a median 1.3 times the measured one, and 1.1 to 2.1 for eight in ten. Such cells' Young's moduli average about 14% under the measured ones, so the speeds are probably a little low.", "longitudinal_and_transverse_speeds_km_per_s": [3.37, 1.92], "at_300_k_w_per_m_k": 0.46, "at_high_temperature_w_per_m_k": 0.48}, "thermodynamics": {"method": "Our harmonic sums over the same r²SCAN+rVV10 modes of our DFT code, at constant volume.", "known_error": "They weren't checked against measurements. They leave out anharmonicity, expansion, the glass transition and the configurational entropy.", "heat_capacity_j_per_g_k": {"100 K": 0.245, "150 K": 0.313, "200 K": 0.35, "250 K": 0.371, "300 K": 0.383, "400 K": 0.397, "500 K": 0.404, "600 K": 0.407}, "vibrational_entropy_at_300_k_j_per_k_and_mole_of_atoms": 33.8, "zero_point_energy_mev_per_atom": 34.5}, "vibrations": {"method": "Our sums over the same harmonic r²SCAN+rVV10 modes and Allen–Feldman diffusivities of our DFT code, with the cells pooled. A participation ratio is 1 where all atoms share a mode's energy equally.", "known_error": "They weren't checked against measurements. In four cells of various glasses, VASP's wavenumbers agreed within about 5 cm⁻¹ (root mean square). So small a cell describes the lowest band poorly, and overstates a localised mode's participation ratio.", "columns": ["per cent of the modes", "their mean diffusivity in mm²/s", "per cent of the conductivity at 300 K", "their mean participation ratio at Γ", "per cent of the infrared intensity at Γ, by the Born charges of cells 2, 3, 5 and 6"], "by_wavenumber_per_cm": {"0 to 50": [6.9, 0.506, 25.9, 0.44, 1.0], "50 to 100": [19.9, 0.27, 39.8, 0.49, 4.2], "100 to 150": [18.8, 0.149, 20.3, 0.42, 8.0], "150 to 200": [11.2, 0.063, 5.0, 0.24, 7.4], "200 to 250": [15.0, 0.04, 4.1, 0.19, 10.9], "250 to 300": [10.6, 0.031, 2.1, 0.13, 18.4], "300 to 350": [7.8, 0.025, 1.2, 0.08, 25.3], "350 to 400": [8.8, 0.03, 1.5, 0.08, 22.0], "400 to 450": [1.1, 0.012, 0.1, 0.04, 2.9]}}, "dielectric_response": {"method": "Perturbation theory in r²SCAN+rVV10 by our DFT code, on one shifted k-point, with the ions' part from the harmonic modes at Γ. One soft mode can dominate that part in a cell, so these are medians over cells 2, 3, 5 and 6.", "known_error": "These weren't checked against measurements, and defect levels in a quenched cell's gap can inflate them. In 99 chalcogenide cells the electronic constant was a median 6% above that of a method in VASP, and the static one 9%. In cells 2, 3, 5 and 6, the program warned that the k-points may be too few for this response.", "electronic_dielectric_constant": 11.7, "static_dielectric_constant": 18.4, "mean_born_charges_e": {"As": -0.25, "Ge": 2.11, "S": -2.12}}, "run_times": ["r²SCAN+rVV10 relaxation, perturbation theory and Allen–Feldman sums in our DFT code, 2 runs (100 atoms): 508 to 585 s each on 16 vCPUs (AMD EPYC).", "r²SCAN+rVV10 relaxation, perturbation theory with a field and Allen–Feldman sums in our DFT code, 5 runs (100 atoms): 559 to 683 s each on 16 vCPUs (AMD EPYC)."]}